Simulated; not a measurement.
{"formula": "C6H16N4O6", "space_group": "P2_1/c", "property": "band gap", "method": {"name": "HSE06, without phonons or spin–orbit coupling, but for the values that name the coupling", "program": "dft", "known_error": "In our tests on crystals of molecules or rare-gas atoms, HSE06's gap was 2 to 4.6 eV narrower than our G₀W₀'s and 3.8 narrower than one measured band gap, though 0.3 above one edge of absorption."}, "notes": ["The nitrate ion also absorbs light near 4.1 eV, by an excitation within the ion, which a band gap leaves out (in water at 303 nm: Holliman et al., 2017, Sci. Rep. 7, 11105).", "HSE06's band edges were sought on its k-mesh, at points where the ground state's bands lie at or near their edges, and where its own levels pointed to a narrower gap. So a place that symmetry doesn't fix is usually taken from those bands, and is only rough.", "Coordinates of k are in the reciprocal axes of the conventional cell."], "values": {"band_gap_eV": 5.63, "gap_type": "direct", "valence_top_at": "near k = (0.5, 0.29, 0)", "conduction_bottom_at": "near k = (0.5, 0.29, 0)", "least_direct_gap_eV": 5.63, "band_gap_with_spin_orbit_eV": 5.63}, "structure": {"cell": {"a": 6.938, "b": 9.831, "c": 8.209, "beta": 117.59}, "sites": [["C", "4e", 0.145, 0.1177, 0.0353], ["C", "4e", 0.219, 0.5115, 0.6486], ["C", "4e", 0.3307, 0.1853, 0.018], ["H", "4e", 0.0311, 0.0224, 0.7807], ["H", "4e", 0.0889, 0.6742, 0.7236], ["H", "4e", 0.071, 0.188, 0.0932], ["H", "4e", 0.2924, 0.5823, 0.591], ["H", "4e", 0.2723, 0.2271, 0.4269], ["H", "4e", 0.3367, 0.4881, 0.7901], ["H", "4e", 0.4088, 0.1143, 0.9648], ["H", "4e", 0.45, 0.2228, 0.1518], ["O", "4e", 0.1373, 0.6349, 0.2336], ["O", "4e", 0.2358, 0.0333, 0.618], ["O", "4e", 0.2614, 0.674, 0.0386], ["N", "4e", 0.0328, 0.5837, 0.6528], ["N", "4e", 0.2119, 0.5911, 0.1279]], "relaxed_in": "r²SCAN+rVV10", "starting_structure": "a measured one from the Crystallography Open Database"}, "ground_state": {"method": "r²SCAN+rVV10", "program": "dft", "energy_above_hull_meV_per_atom": 377, "band_gap_eV": 4.13, "magnetic_order": "none"}, "notes_on_the_results": {"notes": ["The valence bands are as high at a point near k = (0, 0.19, 0), to within 0.01 eV.", "Spin–orbit coupling doesn't change the gap in r²SCAN on this structure, and so is taken not to change HSE06's.", "The remaining notes are on the crystal's structure and ground state.", "Its volume ends 6% smaller than in the measured structure from which it began. The calculation leaves out thermal and zero-point expansion."]}, "run_times": {"this_property": ["HSE06 single point with band energies (64 atoms, 12 k-points, bands at 10 k-points): 64 s on 16 vCPUs (Intel Xeon).", "r²SCAN single point, 2 runs (64 atoms): 6 s (20 k-points) and 26 s (90 k-points) on 16 vCPUs (Intel Xeon).", "r²SCAN single point with band energies, 2 runs (64 atoms, 20 k-points): 15 s (bands at 44 k-points) and 22 s (bands at 71 k-points) on 16 vCPUs (Intel Xeon).", "r²SCAN+SOC single point with band energies (64 atoms, 20 k-points, with a search for the band edges over many further k-points): 33 s on 16 vCPUs (Intel Xeon).", "Together these used 44 vCPU-minutes.", "Of these, the runs added for a study of the band edges with spin–orbit coupling (methods run: r²SCAN, r²SCAN+SOC) used 27 vCPU-minutes.", "A calculation may also rest on runs that weren't added for it."]}}